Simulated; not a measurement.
{"material": "amorphous SiO₂/largely crystalline HfO₂ with an oxide layer of 75% Al and 25% Ti", "family": "dipole layers between amorphous silica and largely crystalline hafnia", "design": {"dopant": "Al", "codopant": "Ti", "share": 25}, "added_cations_1e14_per_cm2": {"Al": 5.44, "Ti": 1.81}, "method": "Learned potentials made this structure. NEP89 quenched the two films, and PET-MAD relaxed them, and then, with every mass set to 25 u, melted the middle of the stack at 5000 K, held it at 3200 K for 4.5 ps, cooled it to 1400 K in 9 ps and then to 100 K, and relaxed it. r²SCAN at 500 eV (PAW, Γ point, dipole correction) then relaxed it for up to 12 steps, towards 0.12 eV/Å. Atoms tagged 0 stayed where the potentials put them, and those tagged 2 moved as one body. The undoped stacks' and crystalline oxides' values were calculated beforehand in the DFT code, with the same PAW files. A threshold shift is the vacuum step of a blank, which is the same stack with a layer of HfO₂, less this stack's.", "check_against_measurements": "This method missed its check: for six elements, differences between mean shifts were 0.32 V off, where 0.25 was allowed and predicting no change gives 0.44. That supports a large change's direction, and not its size. The other quantities are unchecked. Measured with Al alone, in other stacks: +40 mV for each 10¹⁴/cm² (Suarez-Segovia et al., IEEE Electron Device Letters), and +0.12 V for 0.56 nm of its oxide (Zheng et al., IEEE Transactions on Electron Devices, 2022). Measured with Ti alone, in other stacks: about +0.25 V for 1 nm of its oxide (Maeng et al., Applied Physics Letters 96, 082905, 2010).", "limits": "There is no silicon channel, gate metal or fixed charge, and the layer was put at the interface by hand. The potentials have no explicit long-range electrostatics. PET-MAD's energies favour large dipoles more than r²SCAN's do, so it probably exaggerates differences between layers. The slab's free faces can set its gap. The melt's height is fixed by an assumed volume for each oxide, which the added thickness mostly repeats.", "note": "This is one small glass. Its step scatters from glass to glass by 0.6 to 1.2 V, depending on the layer, so only the mean of many is a prediction. A state's shares are as the DFT code divides it among the atoms, and another division would give other shares.", "zero_of_the_shifts": "The blank only adds HfO₂ to HfO₂, which should shift nothing, yet its vacuum step lies 0.26 ± 0.05 V from that of the stack with no layer, for an unknown cause. So the zero of these shifts is unsure by about that much, and those from the blank were mostly more negative than the measured ones.", "threshold_shift_of_all_cells_V": {"mean": 0.167, "standard_error": 0.069, "cells": 128, "mean_from_the_stack_with_no_layer": 0.431}, "r2SCAN": {"vacuum_step_hafnia_less_silica_eV": -1.399, "slab_gap_eV": 3.151, "highest_filled_state_shares": {"O": 0.95, "Si": 0.0, "Hf": 0.03, "Al": 0.01, "Ti": 0.0}, "lowest_empty_state_shares": {"O": 0.2, "Si": 0.0, "Hf": 0.03, "Al": 0.01, "Ti": 0.75}, "threshold_shift_V": -0.297, "largest_force_left_eV_per_angstrom": 0.113, "dopants": {"Al": {"effective_coordination_number": 4.37, "oxygen_bond_angstrom": 1.809, "share_of_its_oxygens_on_Si": 0.26, "share_of_its_oxygens_on_Hf": 0.63}, "Ti": {"effective_coordination_number": 4.55, "oxygen_bond_angstrom": 1.886, "share_of_its_oxygens_on_Si": 0.3, "share_of_its_oxygens_on_Hf": 0.7}}, "Si_O_Si_bridges": 42, "oxygens_on_one_Si": 12, "O_O_bonds": 0}, "structure_from_the_learned_potentials": {"cell_angstrom": [10.5, 10.5, 29.0], "elements": "O O O O O Si Si O O O O O O O Si O O Si O O O Si Si Si Si O O Si O O O Si O Si O O O O O O O Si O O O Si O Si O O Si Si O O Si O Si O O Si Si O O O Si O Si O O Si O Si O O O O Hf Hf O Hf Hf O O O O O O O O Hf O O Hf Hf O Hf O Hf Hf O O O Hf O Hf Hf O Hf O Hf O O O O Hf O Hf Hf O Hf O Hf O Hf O O O O O O O O O O O O O O O Hf Hf Hf O O Al O Al O Ti Al O O O Al O O O O Ti O O O O Al Al", "tags": "000100001100000111100001011101001111100100100110101111101101001110011110211212212211111222212122211111211222112122121222111211122212112221212112111111111111111111111", "positions_angstrom": [[8.595, 2.858, 5.377], [7.49, 2.323, 7.688], [4.572, 2.184, 7.972], [5.076, 6.214, 11.896], [8.938, 7.068, 8.629], [7.246, 3.088, 6.278], [4.482, 1.883, 6.383], [7.182, 4.684, 6.561], [5.488, 1.489, 12.847], [2.557, 1.111, 9.346], [0.291, 10.341, 8.042], [3.583, 8.041, 5.926], [9.866, 8.601, 6.336], [5.073, 6.066, 6.49], [10.054, 2.414, 5.98], [0.293, 4.605, 11.662], [2.524, 5.818, 12.602], [4.161, 1.53, 9.377], [3.01, 1.504, 12.195], [5.875, 2.416, 5.699], [7.478, 7.368, 6.527], [3.532, 6.531, 6.53], [8.811, 2.454, 8.61], [6.248, 7.259, 12.285], [6.568, 6.095, 7.064], [9.184, 3.631, 9.632], [2.135, 9.128, 10.559], [2.57, 0.989, 13.653], [2.935, 6.519, 8.05], [3.301, 5.039, 10.232], [10.207, 0.818, 5.642], [3.209, 9.513, 6.513], [4.241, 3.881, 12.536], [0.678, 8.799, 11.232], [0.389, 9.792, 12.459], [0.92, 2.939, 16.235], [8.945, 1.115, 9.537], [2.65, 5.409, 5.716], [6.499, 6.269, 8.685], [4.744, 2.528, 10.48], [4.184, 0.282, 6.138], [2.167, 3.931, 6.257], [0.751, 5.545, 9.394], [8.343, 9.506, 8.154], [10.048, 2.59, 7.59], [7.758, 6.672, 9.716], [5.213, 8.152, 18.035], [9.527, 10.202, 9.052], [8.697, 5.74, 10.638], [0.786, 3.398, 5.553], [3.787, 5.254, 11.79], [0.614, 1.583, 15.503], [9.984, 9.184, 10.204], [4.564, 10.486, 9.87], [0.902, 5.866, 12.511], [2.064, 4.099, 7.891], [2.997, 10.021, 9.539], [9.518, 1.397, 15.156], [1.741, 9.798, 5.918], [10.022, 4.871, 10.259], [8.673, 8.107, 7.36], [3.147, 9.31, 8.115], [0.576, 7.275, 11.726], [7.151, 6.737, 13.582], [7.719, 6.134, 14.991], [3.262, 2.797, 5.852], [2.335, 5.307, 8.962], [7.073, 7.56, 10.902], [8.031, 10.378, 13.362], [4.404, 2.359, 12.049], [9.945, 9.212, 15.0], [0.245, 10.005, 6.452], [3.905, 2.844, 23.556], [1.306, 0.232, 16.173], [8.044, 2.55, 17.481], [1.464, 2.843, 23.616], [8.382, 4.588, 19.65], [2.613, 4.593, 23.191], [9.113, 8.092, 21.602], [6.822, 3.912, 16.562], [0.024, 6.342, 22.092], [9.154, 9.848, 23.552], [10.182, 1.112, 18.006], [10.271, 6.545, 19.929], [6.637, 2.106, 15.426], [5.023, 0.803, 17.839], [5.122, 9.852, 19.926], [9.153, 2.847, 23.555], [6.712, 2.845, 23.609], [2.612, 1.092, 23.19], [6.393, 1.095, 21.791], [4.918, 6.315, 19.801], [7.859, 4.594, 23.183], [0.778, 2.944, 18.237], [1.463, 9.841, 23.615], [0.026, 2.844, 22.086], [9.116, 1.101, 21.598], [9.05, 8.195, 19.452], [8.828, 1.305, 19.562], [2.871, 9.958, 14.024], [9.006, 7.01, 15.593], [10.347, 2.68, 20.036], [2.612, 8.091, 23.192], [2.101, 4.388, 18.865], [6.091, 10.297, 13.614], [5.274, 6.345, 22.082], [6.389, 4.595, 21.792], [7.86, 8.094, 23.184], [7.866, 10.209, 16.579], [6.355, 9.774, 18.006], [3.865, 1.095, 21.604], [10.18, 8.642, 17.721], [6.713, 6.345, 23.608], [3.906, 9.847, 23.562], [3.714, 8.147, 19.5], [3.864, 8.099, 21.605], [3.873, 1.022, 19.538], [7.862, 1.095, 23.182], [1.141, 1.094, 21.8], [0.028, 9.842, 22.085], [2.557, 9.819, 19.707], [4.154, 4.604, 18.795], [7.66, 2.808, 20.031], [5.275, 2.844, 22.083], [3.932, 5.959, 17.304], [7.705, 8.045, 17.701], [4.866, 3.438, 16.963], [1.139, 4.595, 21.805], [1.465, 6.342, 23.623], [3.908, 6.345, 23.559], [2.178, 7.054, 18.932], [6.713, 9.845, 23.61], [2.246, 1.507, 18.46], [10.322, 9.834, 19.97], [9.11, 4.6, 21.6], [3.861, 4.598, 21.602], [9.154, 6.344, 23.564], [4.653, 2.854, 19.835], [1.141, 8.089, 21.803], [4.768, 1.631, 16.011], [5.274, 9.845, 22.086], [1.114, 10.101, 18.297], [3.276, 1.914, 14.786], [6.39, 8.096, 21.793], [0.853, 5.8, 18.706], [0.23, 5.76, 13.938], [0.332, 6.616, 15.397], [7.97, 4.55, 14.999], [9.778, 10.414, 13.74], [2.201, 9.282, 15.492], [9.919, 4.573, 18.364], [6.634, 6.126, 16.276], [1.842, 7.591, 15.279], [8.936, 8.704, 16.426], [7.774, 10.02, 19.392], [0.97, 1.348, 13.893], [0.969, 6.077, 16.948], [2.691, 8.888, 17.203], [6.388, 6.664, 18.169], [5.382, 10.252, 15.448], [6.56, 4.746, 18.441], [7.655, 6.58, 19.621], [5.588, 8.65, 12.742], [8.117, 1.391, 16.174], [2.53, 7.018, 16.984]]}, "structure_after_r2SCAN": {"cell_angstrom": [10.5, 10.5, 29.0], "elements": "O O O O O Si Si O O O O O O O Si O O Si O O O Si Si Si Si O O Si O O O Si O Si O O O O O O O Si O O O Si O Si O O Si Si O O Si O Si O O Si Si O O O Si O Si O O Si O Si O O O O Hf Hf O Hf Hf O O O O O O O O Hf O O Hf Hf O Hf O Hf Hf O O O Hf O Hf Hf O Hf O Hf O O O O Hf O Hf Hf O Hf O Hf O Hf O O O O O O O O O O O O O O O Hf Hf Hf O O Al O Al O Ti Al O O O Al O O O O Ti O O O O Al Al", "tags": "000100001100000111100001011101001111100100100110101111101101001110011110211212212211111222212122211111211222112122121222111211122212112221212112111111111111111111111", "positions_angstrom": [[8.595, 2.858, 5.377], [7.49, 2.323, 7.688], [4.572, 2.184, 7.972], [4.972, 6.547, 11.895], [8.938, 7.068, 8.629], [7.246, 3.088, 6.278], [4.482, 1.883, 6.383], [7.182, 4.684, 6.561], [5.417, 1.745, 12.806], [2.514, 1.17, 9.283], [0.291, 10.341, 8.042], [3.583, 8.041, 5.926], [9.866, 8.601, 6.336], [5.073, 6.066, 6.49], [10.054, 2.414, 5.98], [0.196, 4.781, 11.776], [2.467, 5.956, 12.602], [4.114, 1.592, 9.379], [2.909, 1.903, 12.169], [5.875, 2.416, 5.699], [7.478, 7.368, 6.527], [3.532, 6.531, 6.53], [8.811, 2.454, 8.61], [6.204, 7.538, 12.239], [6.568, 6.095, 7.064], [9.209, 3.626, 9.658], [2.072, 9.27, 10.585], [2.486, 1.469, 13.656], [2.935, 6.519, 8.05], [3.301, 5.152, 10.244], [10.207, 0.818, 5.642], [3.209, 9.513, 6.513], [4.346, 4.153, 12.486], [0.627, 8.987, 11.308], [0.3, 10.076, 12.458], [0.79, 3.482, 16.19], [8.944, 1.118, 9.527], [2.65, 5.409, 5.716], [6.499, 6.269, 8.685], [4.675, 2.668, 10.416], [4.184, 0.282, 6.138], [2.167, 3.931, 6.257], [0.756, 5.519, 9.444], [8.343, 9.506, 8.154], [10.048, 2.59, 7.59], [7.738, 6.712, 9.714], [5.128, 8.77, 18.054], [9.527, 10.202, 9.052], [8.642, 5.755, 10.635], [0.786, 3.398, 5.553], [3.763, 5.491, 11.782], [0.486, 2.116, 15.466], [9.939, 9.227, 10.24], [4.502, 10.561, 9.899], [0.844, 6.056, 12.58], [2.064, 4.099, 7.891], [2.953, 10.083, 9.514], [9.404, 1.907, 15.1], [1.741, 9.798, 5.918], [9.994, 4.899, 10.308], [8.673, 8.107, 7.36], [3.147, 9.31, 8.115], [0.53, 7.473, 11.82], [7.103, 7.082, 13.564], [7.674, 6.616, 15.021], [3.262, 2.797, 5.852], [2.335, 5.307, 8.962], [7.068, 7.67, 10.857], [7.939, 10.731, 13.417], [4.364, 2.633, 11.991], [9.933, 9.753, 15.038], [0.245, 10.005, 6.452], [3.815, 3.5, 23.57], [1.207, 0.805, 16.183], [7.919, 3.049, 17.512], [1.373, 3.5, 23.63], [8.292, 5.258, 19.685], [2.523, 5.249, 23.204], [9.023, 8.749, 21.616], [6.718, 4.456, 16.631], [-0.066, 6.998, 22.106], [9.064, 10.504, 23.566], [10.097, 1.731, 18.005], [10.164, 7.168, 19.943], [6.535, 2.689, 15.43], [4.91, 1.388, 17.827], [5.039, 10.489, 19.936], [9.063, 3.504, 23.568], [6.622, 3.501, 23.623], [2.522, 1.749, 23.204], [6.303, 1.752, 21.805], [4.832, 6.941, 19.818], [7.769, 5.251, 23.197], [0.684, 3.558, 18.205], [1.373, 10.498, 23.629], [-0.064, 3.501, 22.1], [9.025, 1.757, 21.612], [8.951, 8.845, 19.466], [8.738, 1.96, 19.557], [2.787, 10.447, 14.061], [8.953, 7.553, 15.559], [10.289, 3.291, 20.034], [2.522, 8.748, 23.206], [2.004, 4.988, 18.876], [5.994, 10.598, 13.631], [5.184, 7.002, 22.096], [6.298, 5.252, 21.806], [7.769, 8.75, 23.198], [7.793, 10.774, 16.557], [6.269, 10.385, 17.998], [3.775, 1.752, 21.618], [10.081, 9.258, 17.75], [6.622, 7.002, 23.621], [3.816, 10.504, 23.575], [3.625, 8.772, 19.516], [3.774, 8.755, 21.619], [3.786, 1.657, 19.538], [7.772, 1.752, 23.195], [1.051, 1.75, 21.814], [-0.062, 10.499, 22.099], [2.478, 10.447, 19.709], [4.052, 5.226, 18.818], [7.595, 3.474, 20.052], [5.185, 3.501, 22.097], [3.865, 6.564, 17.32], [7.617, 8.635, 17.686], [4.753, 3.99, 16.98], [1.049, 5.252, 21.818], [1.375, 6.999, 23.636], [3.818, 7.002, 23.572], [2.107, 7.636, 18.976], [6.623, 10.502, 23.624], [2.157, 2.134, 18.462], [10.237, 10.476, 19.984], [9.02, 5.257, 21.613], [3.771, 5.255, 21.616], [9.064, 7.0, 23.577], [4.563, 3.482, 19.849], [1.051, 8.745, 21.817], [4.687, 2.18, 15.983], [5.184, 10.502, 22.1], [1.023, 10.727, 18.315], [3.201, 2.44, 14.736], [6.3, 8.752, 21.807], [0.76, 6.403, 18.751], [0.234, 6.066, 14.044], [0.282, 7.093, 15.398], [7.956, 5.042, 15.126], [9.701, 10.845, 13.698], [2.046, 9.814, 15.511], [9.81, 5.181, 18.388], [6.563, 6.698, 16.278], [1.761, 8.106, 15.283], [8.862, 9.266, 16.43], [7.697, 10.651, 19.381], [0.879, 1.806, 13.868], [0.876, 6.656, 16.996], [2.558, 9.453, 17.217], [6.293, 7.272, 18.163], [5.304, 10.772, 15.471], [6.472, 5.36, 18.468], [7.542, 7.233, 19.638], [5.608, 8.966, 12.672], [8.019, 1.952, 16.139], [2.436, 7.594, 17.016]]}, "run_times": ["melt and quench of 2 cells with the learned potential PET-MAD, 64 runs (165 atoms): 2,324 to 6,083 s each on 4 vCPUs (AMD EPYC, Intel Xeon).", "r²SCAN relaxation, 128 runs (165 atoms): 109 to 715 s each on 16 vCPUs (AMD EPYC, Intel Xeon).", "HSE06 single point, 4 runs (165 atoms): 461 to 932 s each on 16 vCPUs (AMD EPYC, Intel Xeon)."]}